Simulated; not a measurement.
{"material": "amorphous SiO₂/largely crystalline HfO₂ with an oxide layer of 50% Cs and 50% Nb", "family": "dipole layers between amorphous silica and largely crystalline hafnia", "design": {"dopant": "Cs", "codopant": "Nb", "share": 50}, "added_cations_1e14_per_cm2": {"Cs": 3.63, "Nb": 3.63}, "method": "Learned potentials made this structure. NEP89 quenched the two films, and PET-MAD relaxed them, and then, with every mass set to 25 u, melted the middle of the stack at 5000 K, held it at 3200 K for 4.5 ps, cooled it to 1400 K in 9 ps and then to 100 K, and relaxed it. r²SCAN at 500 eV (PAW, Γ point, dipole correction) then relaxed it for up to 12 steps, towards 0.12 eV/Å. Atoms tagged 0 stayed where the potentials put them, and those tagged 2 moved as one body. The undoped stacks' and crystalline oxides' values were calculated beforehand in the DFT code, with the same PAW files. A threshold shift is the vacuum step of a blank, which is the same stack with a layer of HfO₂, less this stack's.", "check_against_measurements": "This method missed its check: for six elements, differences between mean shifts were 0.32 V off, where 0.25 was allowed and predicting no change gives 0.44. That supports a large change's direction, and not its size. The other quantities are unchecked. No measured shift was compared for Cs. No measured shift was compared for Nb.", "limits": "There is no silicon channel, gate metal or fixed charge, and the layer was put at the interface by hand. The potentials have no explicit long-range electrostatics. PET-MAD's energies favour large dipoles more than r²SCAN's do, so it probably exaggerates differences between layers. The slab's free faces can set its gap. The melt's height is fixed by an assumed volume for each oxide, which the added thickness mostly repeats.", "note": "This is one small glass. Its step scatters from glass to glass by 0.6 to 1.2 V, depending on the layer, so only the mean of many is a prediction. A state's shares are as the DFT code divides it among the atoms, and another division would give other shares.", "zero_of_the_shifts": "The blank only adds HfO₂ to HfO₂, which should shift nothing, yet its vacuum step lies 0.26 ± 0.05 V from that of the stack with no layer, for an unknown cause. So the zero of these shifts is unsure by about that much, and those from the blank were mostly more negative than the measured ones.", "threshold_shift_of_all_cells_V": {"mean": -1.12, "standard_error": 0.103, "cells": 126, "mean_from_the_stack_with_no_layer": -0.86}, "r2SCAN": {"vacuum_step_hafnia_less_silica_eV": 0.845, "slab_gap_eV": 3.209, "highest_filled_state_shares": {"Si": 0.0, "O": 0.95, "Hf": 0.05, "Cs": 0.0, "Nb": 0.0}, "lowest_empty_state_shares": {"Si": 0.03, "O": 0.33, "Hf": 0.03, "Cs": 0.0, "Nb": 0.61}, "threshold_shift_V": -2.71, "largest_force_left_eV_per_angstrom": 0.094, "dopants": {"Cs": {"effective_coordination_number": 7.73, "oxygen_bond_angstrom": 3.167, "share_of_its_oxygens_on_Si": 0.53, "share_of_its_oxygens_on_Hf": 0.4}, "Nb": {"effective_coordination_number": 4.46, "oxygen_bond_angstrom": 1.913, "share_of_its_oxygens_on_Si": 0.28, "share_of_its_oxygens_on_Hf": 0.61}}, "Si_O_Si_bridges": 45, "oxygens_on_one_Si": 6, "O_O_bonds": 0}, "structure_from_the_learned_potentials": {"cell_angstrom": [10.5, 10.5, 30.0], "elements": "Si O O O O Si O Si O O O O O O O O Si O O O O Si Si O Si Si Si Si O O O O O O O O O Si O O O Si Si O O O Si O Si Si Si Si O O Si O O O O O O O Si Si O O Si Si O Si O O O O O O O Hf O O O O O O Hf Hf Hf Hf Hf Hf Hf O O Hf Hf Hf Hf Hf Hf Hf Hf Hf Hf O O O O O Hf O O O Hf O O Hf O O O O O O O O O O O O O Hf O O Hf O O O O O Hf O O O O O Cs O Cs Cs O O Nb Nb O O Cs Nb O O Nb O O O O O", "tags": "00000110011001011111111110001000100000011011111001110100100101001111111022111212111212111222212111111221221221112122111222122212221122221112211211111111111111111111", "positions_angstrom": [[9.438, 1.567, 7.346], [3.667, 6.087, 7.506], [10.252, 8.343, 5.726], [7.912, 2.169, 7.499], [0.241, 3.894, 8.627], [1.103, 8.13, 11.824], [10.326, 9.935, 15.143], [0.986, 3.529, 7.254], [6.335, 0.138, 7.261], [6.812, 5.325, 11.392], [4.694, 10.084, 10.687], [3.45, 8.221, 9.029], [4.907, 9.695, 5.369], [1.253, 2.068, 10.954], [9.073, 8.654, 8.225], [1.015, 3.99, 12.919], [0.286, 5.298, 12.278], [7.132, 0.468, 11.202], [0.614, 5.216, 10.691], [4.346, 9.404, 13.25], [0.898, 6.74, 12.707], [6.418, 6.78, 10.717], [4.567, 2.534, 13.097], [0.754, 9.42, 12.713], [9.976, 4.87, 9.59], [6.342, 1.71, 7.616], [2.511, 9.424, 8.439], [1.383, 8.343, 5.929], [0.567, 1.443, 13.499], [2.467, 2.821, 7.376], [5.47, 8.047, 7.309], [5.261, 2.635, 6.8], [4.883, 4.013, 13.438], [9.355, 0.16, 6.566], [1.267, 4.969, 6.58], [10.402, 2.577, 6.49], [9.43, 6.233, 8.966], [3.481, 10.419, 5.781], [10.253, 1.352, 8.74], [1.613, 10.285, 9.581], [5.493, 6.455, 9.375], [2.72, 5.62, 6.259], [0.826, 10.408, 14.0], [8.717, 4.05, 10.153], [5.818, 1.664, 9.184], [5.36, 7.644, 11.605], [1.428, 2.435, 12.556], [7.583, 8.795, 5.98], [6.082, 9.27, 6.445], [5.682, 0.913, 10.653], [4.258, 8.878, 11.743], [9.215, 7.724, 9.563], [2.229, 6.995, 5.495], [9.668, 0.661, 11.162], [9.071, 9.065, 6.637], [2.196, 9.582, 5.21], [2.948, 2.247, 12.944], [1.453, 8.596, 7.535], [3.56, 4.339, 5.593], [7.772, 7.635, 10.357], [3.37, 10.364, 7.421], [10.489, 8.08, 10.57], [4.518, 7.212, 8.318], [3.714, 2.834, 6.279], [8.01, 2.761, 12.197], [9.186, 5.173, 12.47], [8.341, 1.108, 12.1], [8.083, 4.288, 11.636], [5.045, 1.415, 14.193], [0.434, 0.89, 10.13], [5.084, 2.07, 11.594], [3.457, 1.497, 5.35], [0.269, 9.814, 22.763], [3.774, 2.041, 22.971], [0.036, 8.459, 19.081], [1.926, 7.648, 17.578], [9.088, 0.439, 19.995], [7.272, 0.568, 24.352], [7.609, 3.122, 18.864], [7.268, 9.814, 22.765], [5.382, 3.359, 21.151], [10.445, 6.024, 20.298], [1.47, 0.814, 20.264], [5.52, 6.975, 24.783], [6.25, 6.665, 18.493], [3.772, 0.567, 24.35], [0.295, 9.87, 20.649], [7.32, 9.828, 20.524], [1.648, 6.854, 19.327], [2.02, 8.406, 23.248], [9.021, 3.159, 23.267], [9.019, 4.533, 24.737], [2.022, 1.718, 24.787], [5.309, 10.011, 17.753], [5.521, 8.405, 23.247], [8.939, 7.191, 19.659], [0.396, 8.92, 17.006], [7.094, 4.151, 20.555], [3.924, 8.578, 20.395], [3.72, 4.274, 20.114], [2.537, 1.12, 18.597], [7.27, 5.825, 24.362], [3.77, 5.825, 24.361], [4.872, 8.154, 18.589], [9.02, 6.974, 24.783], [5.519, 9.779, 24.714], [8.352, 5.275, 15.141], [2.018, 4.533, 24.736], [5.522, 3.157, 23.268], [3.477, 6.574, 20.158], [6.55, 0.137, 16.157], [5.691, 8.685, 21.179], [0.27, 5.824, 24.36], [5.458, 4.939, 19.11], [3.768, 4.565, 22.782], [0.271, 0.568, 24.35], [8.826, 1.544, 16.8], [7.408, 6.082, 20.349], [4.678, 8.962, 15.957], [0.269, 4.566, 22.781], [5.52, 4.533, 24.736], [7.271, 4.567, 22.781], [1.895, 8.489, 20.958], [0.271, 2.043, 22.972], [9.023, 9.778, 24.715], [2.019, 6.974, 24.781], [7.366, 8.423, 19.13], [3.771, 7.289, 22.966], [0.27, 7.288, 22.964], [9.021, 8.404, 23.248], [8.407, 6.329, 17.936], [8.985, 3.435, 21.121], [2.022, 3.157, 23.267], [9.022, 1.717, 24.789], [7.27, 7.288, 22.965], [7.272, 2.043, 22.973], [6.519, 0.447, 19.1], [10.455, 2.831, 18.849], [0.373, 4.044, 20.484], [5.523, 1.718, 24.79], [2.022, 9.78, 24.716], [2.092, 3.418, 21.191], [7.809, 8.416, 14.801], [3.766, 9.813, 22.762], [6.175, 3.356, 16.227], [3.944, 0.746, 16.85], [3.61, 4.185, 10.194], [4.111, 6.488, 14.578], [8.343, 0.536, 13.606], [10.146, 7.209, 16.067], [4.147, 10.391, 14.985], [8.287, 6.822, 15.95], [3.469, 2.849, 18.811], [6.334, 6.646, 16.564], [0.473, 4.2, 16.2], [8.205, 10.118, 15.463], [2.719, 8.249, 11.516], [1.822, 4.892, 19.11], [8.889, 1.829, 18.572], [1.13, 0.208, 17.538], [9.002, 8.638, 21.171], [8.861, 9.351, 17.056], [2.278, 10.312, 14.713], [3.815, 10.264, 19.303]]}, "structure_after_r2SCAN": {"cell_angstrom": [10.5, 10.5, 30.0], "elements": "Si O O O O Si O Si O O O O O O O O Si O O O O Si Si O Si Si Si Si O O O O O O O O O Si O O O Si Si O O O Si O Si Si Si Si O O Si O O O O O O O Si Si O O Si Si O Si O O O O O O O Hf O O O O O O Hf Hf Hf Hf Hf Hf Hf O O Hf Hf Hf Hf Hf Hf Hf Hf Hf Hf O O O O O Hf O O O Hf O O Hf O O O O O O O O O O O O O Hf O O Hf O O O O O Hf O O O O O Cs O Cs Cs O O Nb Nb O O Cs Nb O O Nb O O O O O", "tags": "00000110011001011111111110001000100000011011111001110100100101001111111022111212111212111222212111111221221221112122111222122212221122221112211211111111111111111111", "positions_angstrom": [[9.438, 1.567, 7.346], [3.667, 6.087, 7.506], [10.252, 8.343, 5.726], [7.912, 2.169, 7.499], [0.241, 3.894, 8.627], [1.111, 8.142, 11.785], [10.289, 9.855, 15.006], [0.986, 3.529, 7.254], [6.335, 0.138, 7.261], [6.812, 5.316, 11.358], [4.678, 10.064, 10.627], [3.45, 8.221, 9.029], [4.907, 9.695, 5.369], [1.2, 2.088, 10.931], [9.073, 8.654, 8.225], [1.019, 4.002, 12.897], [0.289, 5.312, 12.261], [7.115, 0.468, 11.111], [0.62, 5.222, 10.675], [4.354, 9.382, 13.186], [0.892, 6.76, 12.675], [6.424, 6.771, 10.696], [4.514, 2.506, 13.041], [0.799, 9.474, 12.614], [9.974, 4.868, 9.587], [6.342, 1.71, 7.616], [2.511, 9.424, 8.439], [1.383, 8.343, 5.929], [0.516, 1.457, 13.476], [2.467, 2.821, 7.376], [5.47, 8.047, 7.309], [5.261, 2.635, 6.8], [4.752, 4.018, 13.321], [9.355, 0.16, 6.566], [1.267, 4.969, 6.58], [10.402, 2.577, 6.49], [9.43, 6.233, 8.966], [3.481, 10.419, 5.781], [10.253, 1.352, 8.74], [1.618, 10.292, 9.568], [5.516, 6.447, 9.339], [2.72, 5.62, 6.259], [0.834, 10.413, 13.948], [8.717, 4.041, 10.132], [5.782, 1.669, 9.155], [5.352, 7.628, 11.552], [1.391, 2.435, 12.534], [7.583, 8.795, 5.98], [6.082, 9.27, 6.445], [5.649, 0.9, 10.611], [4.256, 8.855, 11.694], [9.212, 7.722, 9.56], [2.229, 6.995, 5.495], [9.644, 0.635, 11.119], [9.071, 9.065, 6.637], [2.196, 9.582, 5.21], [2.907, 2.194, 12.869], [1.453, 8.596, 7.535], [3.56, 4.339, 5.593], [7.77, 7.635, 10.342], [3.37, 10.364, 7.421], [10.49, 8.09, 10.539], [4.518, 7.212, 8.318], [3.714, 2.834, 6.279], [8.005, 2.747, 12.156], [9.191, 5.176, 12.413], [8.313, 1.092, 12.03], [8.076, 4.277, 11.615], [5.024, 1.413, 14.122], [0.425, 0.882, 10.125], [5.05, 2.055, 11.541], [3.457, 1.497, 5.35], [0.105, 9.634, 22.522], [3.609, 1.86, 22.73], [-0.095, 8.273, 18.841], [1.783, 7.375, 17.343], [8.978, 0.26, 19.865], [7.108, 0.387, 24.111], [7.422, 3.052, 18.626], [7.104, 9.633, 22.524], [5.216, 3.193, 20.899], [10.229, 5.819, 20.036], [1.415, 0.589, 20.077], [5.356, 6.794, 24.542], [6.114, 6.496, 18.233], [3.607, 0.386, 24.109], [0.177, 9.696, 20.423], [7.208, 9.649, 20.341], [1.471, 6.622, 19.111], [1.856, 8.225, 23.006], [8.856, 2.978, 23.026], [8.854, 4.352, 24.496], [1.857, 1.537, 24.546], [5.298, 9.781, 17.64], [5.356, 8.224, 23.006], [8.787, 7.034, 19.395], [0.305, 8.698, 16.801], [6.924, 4.022, 20.34], [3.775, 8.348, 20.203], [3.554, 4.109, 19.907], [2.516, 0.899, 18.443], [7.105, 5.644, 24.121], [3.605, 5.644, 24.12], [4.687, 7.918, 18.4], [8.855, 6.793, 24.542], [5.354, 9.598, 24.473], [8.178, 5.147, 14.897], [1.854, 4.352, 24.495], [5.357, 2.976, 23.027], [3.274, 6.327, 19.968], [6.4, -0.08, 15.908], [5.555, 8.49, 20.938], [0.106, 5.643, 24.119], [5.266, 4.81, 18.859], [3.604, 4.384, 22.541], [0.107, 0.387, 24.11], [8.615, 1.281, 16.663], [7.249, 5.943, 20.068], [4.544, 8.815, 15.868], [0.105, 4.385, 22.54], [5.356, 4.352, 24.495], [7.106, 4.386, 22.54], [1.743, 8.286, 20.724], [0.106, 1.862, 22.731], [8.859, 9.597, 24.474], [1.855, 6.793, 24.54], [7.171, 8.314, 18.855], [3.606, 7.108, 22.725], [0.105, 7.107, 22.723], [8.856, 8.223, 23.007], [8.304, 6.201, 17.654], [8.784, 3.248, 20.894], [1.858, 2.976, 23.026], [8.857, 1.536, 24.548], [7.106, 7.107, 22.724], [7.108, 1.862, 22.732], [6.598, 0.38, 18.849], [10.19, 2.564, 18.688], [0.186, 3.83, 20.242], [5.359, 1.537, 24.549], [1.857, 9.599, 24.475], [1.918, 3.232, 20.947], [7.75, 8.319, 14.509], [3.601, 9.632, 22.522], [6.015, 3.313, 16.107], [3.981, 0.621, 16.767], [3.613, 4.294, 10.347], [3.705, 6.354, 14.722], [8.3, 0.494, 13.51], [10.068, 7.053, 15.712], [4.181, 10.329, 14.934], [8.19, 6.71, 15.681], [3.31, 2.692, 18.58], [6.226, 6.579, 16.303], [0.184, 3.868, 16.079], [8.119, 9.978, 15.279], [2.722, 8.216, 11.462], [1.601, 4.673, 18.858], [8.57, 1.616, 18.435], [1.191, -0.091, 17.348], [8.83, 8.444, 20.92], [8.746, 9.082, 16.814], [2.299, 10.369, 14.615], [3.855, 10.101, 19.178]]}, "run_times": ["melt and quench of 2 cells with the learned potential PET-MAD, 64 runs (164 atoms): 2,175 to 7,073 s each on 4 vCPUs (AMD EPYC, Intel Xeon).", "r²SCAN relaxation, 127 runs (164 atoms): 113 to 1,420 s each on 16 vCPUs (AMD EPYC, Intel Xeon).", "HSE06 single point, 4 runs (164 atoms): 481 to 994 s each on 16 vCPUs (AMD EPYC, Intel Xeon)."]}